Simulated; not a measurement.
{"material": "amorphous SiO₂/largely crystalline HfO₂ with an oxide layer of 50% Ta and 50% Tl", "family": "dipole layers between amorphous silica and largely crystalline hafnia", "design": {"dopant": "Tl", "codopant": "Ta", "share": 50}, "added_cations_1e14_per_cm2": {"Ta": 3.63, "Tl": 3.63}, "method": "Learned potentials made this structure. NEP89 quenched the two films, and PET-MAD relaxed them, and then, with every mass set to 25 u, melted the middle of the stack at 5000 K, held it at 3200 K for 4.5 ps, cooled it to 1400 K in 9 ps and then to 100 K, and relaxed it. r²SCAN in our DFT code at 500 eV (PAW, Γ point, dipole correction) then relaxed it for up to 12 steps, towards 0.12 eV/Å. Atoms tagged 0 stayed where the potentials put them, and those tagged 2 moved as one body. The undoped stacks' and crystalline oxides' values were calculated beforehand in our DFT code, with the same PAW files. A threshold shift is the vacuum step of a blank, which is the same stack with a layer of HfO₂, less this stack's.", "check_against_measurements": {"summary": "This method missed its check against measured shifts twice. At first, against the stack with no layer, only three of La, Al, Y, Mg and Sc had the right sign, where four were asked. The blank was brought in after that, and Ti, Ta, Sr and three lanthanides were tried, the last with Y standing in for them in the melt. Differences between layers were then 0.32 V off (root mean square), where 0.25 was allowed and predicting no change gives 0.44. Against the blank, ten of the 11 shifts were too negative, and two of the three measured as positive weren't reproduced. The most negative shift was about twice the largest reported for it, and for the four new elements with negative measured shifts, differences were no better than predicting none. So the check supports a large change's direction, and not its size. Most measured doses are unknown, and two values are inferred from abstracts. The other elements, and the gap, thickness and energy, are unchecked.", "properties": {"threshold shift": {"bar": "missed, with differences between layers 0.32 V off, where 0.25 was allowed and predicting no change gives 0.44, and two of three measured positive shifts not reproduced", "least_change_taken_as_resolved": "0.75 V"}}}, "limits": "There is no silicon channel, gate metal or fixed charge, and the layer was put at the interface by hand. The potentials have no explicit long-range electrostatics. PET-MAD's energies favour large dipoles more than r²SCAN's do, so it probably exaggerates differences between layers. The slab's free faces can set its gap. The melt's height is fixed by an assumed volume for each oxide, which the added thickness mostly repeats.", "zero_of_the_shifts": "The blank only adds HfO₂ to HfO₂, which should shift nothing, yet its vacuum step lies 0.26 ± 0.05 V from that of the stack with no layer, for an unknown cause. So the zero of these shifts is unsure by about that much, and those from the blank were mostly more negative than the measured ones.", "cells": 128, "threshold_shift_V": {"mean": -0.627, "standard_error": 0.073}, "added_thickness_angstrom": {"mean": 2.974, "standard_error": 0.024}, "slab_gap_r2SCAN_plus_HSE06_opening_eV": {"mean": 4.46, "standard_error": 0.084}, "energy_per_cation_from_crystalline_oxide_eV": {"mean": -0.456, "standard_error": 0.034}, "single_cells_shifts_V": [-2.75, -0.1, -0.44, -1.28, -1.57, 0.21, -1.05, -2.4, -0.67, -1.47, -1.11, -0.43, -2.6, -1.52, 0.98, -0.46, -1.78, 0.91, -0.61, -0.4, 0.37, 0.18, -0.15, -0.28, 0.8, -0.4, -1.71, -0.89, -0.1, -0.29, 0.36, -1.42, -0.04, -0.14, -0.31, -0.15, -0.16, -0.57, -1.32, -0.97, -1.34, -0.19, 0.51, -0.9, -0.61, -0.07, -0.51, -0.01, -1.34, -1.63, -0.69, -0.32, -0.89, -0.5, 0.02, -0.17, -1.99, -0.92, -0.67, -2.02, -0.45, -1.39, 0.98, -1.35, -1.48, -0.72, -0.65, -0.41, -0.87, -1.17, -1.05, -0.14, 0.93, -0.56, -0.19, -0.54, -0.61, -0.37, -2.29, -0.69, -1.45, 0.53, -2.04, -1.8, -0.5, -0.35, 0.88, -1.55, -1.4, -0.74, -1.22, -0.7, 0.25, -0.35, -0.81, -0.75, -1.89, -0.0, -1.06, -0.38, -1.95, -2.81, 0.56, 0.72, -0.07, -0.41, -0.52, -0.14, -0.04, -2.35, -0.05, -0.08, -0.58, -0.01, 0.47, -0.4, -1.32, -0.47, -0.26, -0.53, 0.74, -0.83, 0.36, -1.87, -0.58, -0.09, 0.54, -0.04], "report": "Means over 128 cells, each ± its standard error. Of its oxygens, 21% also bind Si and 63% Hf. Its depths have a standard deviation of 1.5 Å.\nTl: effective coordination number 4.0, with Tl–O bonds of 2.69 Å. Of its oxygens, 40% also bind Si and 51% Hf. Its depths have a standard deviation of 1.7 Å.\nAgainst the stack with no layer, Si–O–Si bridges change by +0.9 ± 0.2 a cell, and oxygens on just one Si by −1.6 ± 0.3. Against the blank, whose HfO₂ itself opens about two bridges, they change by +3.0 ± 0.1 and −5.7 ± 0.3.\nThickness added to the stack with no layer: +2.97 ± 0.02 Å. The melt was held 2.87 Å taller, by an assumed 39.6 Å³ for each added cation with its oxygen, so this thickness mostly repeats an input.\nGap of the whole slab: 4.46 ± 0.08 eV, against 5.09 in the blank. It is r²SCAN's mean of 3.51 eV, plus the 0.95 eV that HSE06 adds in 4 of the cells.\nIn r²SCAN the highest filled state lies 72% on O, 23% on Tl, with 14% in the two unmelted outer layers. In r²SCAN the lowest empty state lies 37% on O, 27% on Ta, 22% on Tl, 11% on Hf, with 10% in the two unmelted outer layers. A state's shares are as our DFT code divides it among the atoms, and another division would give other shares.\nEnergy to take in a cation from Ta₂O₅ (space group 15, relaxed in r²SCAN in VASP) and Tl₂O (space group 166, at its PBEsol structure): −0.46 ± 0.03 eV. It includes what the fast quench leaves in the glass.\nr²SCAN's root mean square force on the melted atoms was 0.21 eV/Å before it relaxed them. The largest force left in a cell has a median of 0.10 eV/Å, and is at most 1.84.", "run_times": ["melt and quench of 2 cells with the learned potential PET-MAD, 64 runs (164 atoms): 2,117 to 5,622 s each on 4 vCPUs (AMD EPYC, Intel Xeon).", "r²SCAN relaxation in our DFT code, 128 runs (164 atoms): 115 to 777 s each on 16 vCPUs (AMD EPYC, Intel Xeon).", "HSE06 single point in our DFT code, 4 runs (164 atoms): 643 to 810 s each on 16 vCPUs (AMD EPYC)."]}